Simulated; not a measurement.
{"formula": "C13H10FNO", "space_group": "P-1", "property": "spin–orbit splittings at the band edges", "method": {"name": "r²SCAN with spin–orbit coupling", "program": "dft", "known_error": "In our tests on 11 semiconductors with no atom heavier than tellurium, r²SCAN's split-off energies were typically 5% under the measured ones (in Carrier and Wei, arXiv:cond-mat/0403409), while its gaps are usually too narrow, and its spin splittings have had only one test against measurement (Sakano et al., arXiv:1205.3005)."}, "notes": ["The bands, and so the gap, were made self-consistent with spin–orbit coupling, with no atom moved.", "The crystal has an inversion, which with time reversal keeps every level twofold, so no band's spins are split.", "Coordinates of k are in the reciprocal axes of the conventional cell.", "The remaining notes are on the crystal's structure and ground state.", "In a crystal of molecules, the gap in r²SCAN+rVV10 was typically 35 to 45% narrower than by G₀W₀ in our tests."], "values": {"r²SCAN_gap_without_the_coupling_eV": 3.29, "r²SCAN_gap_with_the_coupling_eV": 3.29, "valence_top_at": "near k = (−0.04, 0.13, 0.46)", "conduction_bottom_at": "zone-boundary point k = (0.5, −0.5, 0)", "valence_spin_splitting_meV": 0, "valence_spin_splitting_coefficient_α_eV_Å": 0, "conduction_spin_splitting_meV": 0, "conduction_spin_splitting_coefficient_α_eV_Å": 0}, "structure": {"cell": {"a": 5.35, "b": 7.398, "c": 12.704, "alpha": 71.47, "beta": 81.09, "gamma": 89.67}, "sites": [["C", "2i", 0.0413, 0.2244, 0.3671], ["C", "2i", 0.0725, 0.6851, 0.8156], ["C", "2i", 0.1273, 0.6917, 0.704], ["C", "2i", 0.149, 0.2393, 0.1453], ["C", "2i", 0.204, 0.1854, 0.8162], ["C", "2i", 0.212, 0.194, 0.7047], ["C", "2i", 0.2607, 0.147, 0.3312], ["C", "2i", 0.3155, 0.1545, 0.2194], ["C", "2i", 0.378, 0.6413, 0.3444], ["C", "2i", 0.3839, 0.6523, 0.233], ["C", "2i", 0.4071, 0.2617, 0.8479], ["C", "2i", 0.4179, 0.2525, 0.9659], ["C", "2i", 0.4201, 0.2812, 0.6244], ["H", "2i", 0.0316, 0.2643, 0.995], ["H", "2i", 0.0411, 0.1154, 0.878], ["H", "2i", 0.0562, 0.1315, 0.6809], ["H", "2i", 0.2044, 0.6243, 0.8727], ["H", "2i", 0.2151, 0.574, 0.4067], ["H", "2i", 0.2967, 0.6307, 0.6736], ["H", "2i", 0.228, 0.5935, 0.2073], ["H", "2i", 0.3859, 0.0789, 0.39], ["H", "2i", 0.425, 0.2879, 0.5376], ["H", "2i", 0.4849, 0.0927, 0.1905], ["O", "2i", 0.3779, 0.7459, 0.0006], ["N", "2i", 0.1892, 0.2453, 0.0321], ["F", "2i", 0.0101, 0.7814, 0.5239]], "relaxed_in": "r²SCAN+rVV10", "starting_structure": "a measured one from the Crystallography Open Database"}, "ground_state": {"method": "r²SCAN+rVV10", "program": "dft", "energy_above_hull_meV_per_atom": 219, "magnetic_order": "none"}, "notes_on_the_results": {"notes": ["Without the coupling, neither edge is a threefold level that lies clear of the other bands, so no split-off energy is given.", "The remaining notes are on the crystal's structure and ground state.", "Its volume ends 8% smaller than in the measured structure from which it began. The calculation leaves out thermal and zero-point expansion."]}, "run_times": {"this_property": ["r²SCAN single point, 2 runs (52 atoms): 9 s (24 k-points) and 23 s (96 k-points) on 16 vCPUs (Intel Xeon).", "r²SCAN single point with band energies, 2 runs (52 atoms, 24 k-points): 29 s (bands at 67 k-points) and 52 s (bands at 111 k-points) on 16 vCPUs (Intel Xeon).", "r²SCAN+SOC single point with band energies (52 atoms, 24 k-points, with a search for the band edges over many further k-points): 42 s on 16 vCPUs (Intel Xeon).", "Together these used 41 vCPU-minutes."]}}